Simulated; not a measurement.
{"formula": "BaSi2", "space_group": "P4_332", "property": "spin–orbit splittings at the band edges", "method": {"name": "r²SCAN with spin–orbit coupling", "program": "dft", "known_error": "In our tests on 11 semiconductors with no atom heavier than tellurium, r²SCAN's split-off energies were typically 5% under the measured ones (in Carrier and Wei, arXiv:cond-mat/0403409), while its gaps are usually too narrow, and its spin splittings have had only one test against measurement (Sakano et al., arXiv:1205.3005)."}, "notes": ["The bands, and so the gap, were made self-consistent with spin–orbit coupling, with no atom moved.", "Coordinates of k are in the reciprocal axes of the conventional cell.", "The remaining notes are on the crystal's structure and ground state.", "A real form can lie above another if it is made at high pressure or temperature. DFT can also misrank two forms, as r²SCAN puts rutile above anatase, and hcp Co above bcc."], "caution": "The crystal's structure or ground state is in some doubt; see the notes after the results.", "structure": {"cell": {"a": 6.74}, "sites": [["Ba", "4a", 0.125, 0.125, 0.125], ["Si", "8c", 0.4178, 0.4178, 0.4178]], "relaxed_in": "r²SCAN", "starting_structure": "a calculated one from the Materials Project"}, "values": {"r²SCAN_gap_without_the_coupling_eV": 0.18, "r²SCAN_gap_with_the_coupling_eV": 0.17, "valence_top_at": "near k = (0.26, 0, 0)", "conduction_bottom_at": "near k = (0.26, 0, 0)", "valence_spin_splitting_meV": 18, "conduction_spin_splitting_meV": 6}, "measured": ["Measured on BaSi2 (Pnma): band gap 1.24 eV (diffuse reflectance).", "Measured on BaSi2 (orthorhombic): band gap 1.3 eV (polycrystal, resistivity vs temperature).", "Measured on BaSi2 (orthorhombic, BaSi2 type, Pnma): band gap 1.3 eV (300 K, indirect; one of two listed values)."], "ground_state": {"method": "r²SCAN", "program": "dft", "energy_above_hull_meV_per_atom": 21, "magnetic_order": "none"}, "notes_on_the_results": {"notes": ["Without the coupling, neither edge is a threefold level that lies clear of the other bands, so no split-off energy is given.", "Spins at the valence edge: the band's two branches lie 18 meV apart. The edge is a valley away from the k-points at which time reversal makes them meet, so it has no linear coefficient.", "Spins at the conduction edge: the band's two branches lie 5.7 meV apart. The edge is a valley away from the k-points at which time reversal makes them meet, so it has no linear coefficient.", "The remaining notes are on the crystal's structure and ground state.", "The crystal lies 21 meV per atom above another structure of this formula, one from the Materials Project in space group Pnma.", "In r²SCAN, a gap as narrow as this crystal's is often half the real one, or less."]}, "run_times": {"this_property": ["r²SCAN+SOC single point with band energies (12 atoms, 54 k-points, with a search for the band edges over many further k-points): 32 s on 16 vCPUs (AMD EPYC)."]}}